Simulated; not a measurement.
{"film": "amorphous In–Ga–Zn oxide (In:Ga:Zn = 1:3:6)", "defect": "one added H", "series": "Added H atoms in amorphous In–Ga–Zn oxide (In:Ga:Zn = 1:3:6), from site to site", "method": "Plane-wave PAW DFT in our DFT code, at the one k-point (¼, ¼, ¼) and at the film's own fixed lattice. r²SCAN found the structures, with the middle of a smooth cutoff at 330 eV in the searches and then at 540 eV. HSE06, DD-PBE0 and HISS are single points at those structures, at 510 eV. DD-PBE0 has 1/ε∞ = 0.288 of exact exchange, by the film's calculated ε∞, and HISS is a double range-separated hybrid. An even number of electrons was relaxed without spin, and then tested for a lower magnetic state in r²SCAN, but in the hybrids only at saddles with a narrow gap. \"HSE06, relaxed\" is no single point, but has each structure converged again in HSE06. At each charge DFT relaxed starting structures about the site, and for a full shell that stayed there a learned potential proposed more. The lowest form at the site was taken, which needn't be the lowest in the cell. Where hops were searched, it then settled, step by step, into any lower minimum that it reaches with its electrons kept, either over less than 0.2 eV or, if that minimum is no hop away, by a way no higher than its lowest hop. Values are for the settled form unless they say otherwise. H was searched throughout one sphere, of radius 3.5 Å about an O, so its forms lie at different places. At +1 it's a hydroxyl. At −1 it was searched as H⁻ on metal, and separately as a hydroxyl beside two electrons that metals trap within 4.2 Å of the H, and a level takes the lower of those in each method unless it says otherwise. That second search mostly began by drawing two metals together as the O between them made way. It had no learned potential, hops or settling, so how fast its form arises is unknown, and charge 0 wasn't started from it. A hop moves an O or H by over 1.5 Å to another site, or changes what an H is bonded to. It keeps any trapped electrons at every minimum and saddle on its way, and in r²SCAN has a barrier back of at least 0.15 eV. Its barrier is r²SCAN's highest saddle over the start, with no zero-point energy or correction for images. Where it has several, those within 0.1 eV of that one were tested too, and some lower ones, as where its prefactor is large. Its rate adds the waiting time over any of them that lengthens the wait by a quarter or more in some method. An untested one may still be the slowest. A rate is along that one way, and counts no time in any minimum but the start. A hop's end may fall further. A single hop may be undone, so these aren't the activation energies of diffusion. Climbing-image nudged elastic bands (NEBs) ran towards the likeliest neighbouring minima. A saddle was sought at each hump, and any that converged was relaxed down both sides, until saddles, or NEBs with no hump, joined the two ends, or a few rounds had run. The lowest hops found are given, with each sort of end in turn. Rates are from harmonic transition-state theory with quantum modes and no thermal expansion, times Skodje and Truhlar's tunnelling factor for a parabolic barrier. A prefactor is one saddle's rate divided by exp(−barrier/kT), so it includes the zero-point energy, which the barrier leaves out. Every method's rate has r²SCAN's prefactor, in which any other mode within 15 cm⁻¹ of zero counts as 15. The modes are the whole cell's, at the lower cutoff. Structures and charges are r²SCAN's. In, Ga and Zn count as bonded to O within 2.65, 2.35 and 2.5 Å, and to H within 2.45, 2.2 and 2.25. A bond to O is broken or made if it passes that by 0.15 Å on both sides. Coordinates are in Å from the O, the vacant site, the H or the middle of two H.", "film's_making": "The film is modelled by 8 cubic, periodic and stoichiometric cells of 154 atoms, with no surface and no hydrogen of their own. A learned potential cooled each from a melt, at 10 K/ps from 1,900 to 700 K, at no pressure. r²SCAN relaxed the cells to zero pressure, though a cube keeps a shear stress of about 1 GPa, and aged them: it put a vacancy (neutral, and +2) or a proton at each O, or a hydride beside each metal atom, relaxed, undid that and relaxed again, and kept any form that was over 0.04 eV lower with no O–O or metal–metal bond. A wider search can still find lower ones. A sputtered or ALD film isn't made so, and its structure may differ.", "known_errors": "At 34 sites r²SCAN's search was repeated with twice the effort and another seed. Of their 50 lowest barriers, 37 stayed within 0.05 eV. The rest moved by a median of 24%, and three several-fold, mostly as the defect began in another form. At the full cutoff and with opposite finite differences, 12 hops' r²SCAN prefactors moved by 0.08 of a decade (root mean square; 20%), but the harmonic approximation itself wasn't tested. Converged again in cells eight times as large, in r²SCAN at the lower cutoff, 61 barriers moved by 0.10 eV (root mean square; 12% of their mean), and most where the defect rearranges the film widely. Nine more had saddles whose filled level lay over r²SCAN's conduction edge or within 0.3 eV of it, and at least four of those ionised. Even with their electrons kept at the defect, the nine fell by 25% on average (17% in HSE06 at those structures), and two by over 75%. At the same structures, 31 r²SCAN barriers differed in VASP by 0.05 eV (root mean square; 6%). Against the RPA at the same structures, 36 barriers of defects with H were on average 12% lower in r²SCAN, and 7 to 8% in HSE06 and DD-PBE0, while HISS's scattered by 12%. For 24 of bare vacancies, the root mean square difference was 5% in HSE06 and DD-PBE0, 10% in r²SCAN and 14% in HISS. ", "lab_check": "We found no measurement of single hops in a film, or of H⁻'s, so only H⁺'s long-range diffusion was tested. For H⁺ in crystalline In₂O₃, HSE06's diffusivity at 450 °C was 6 times the measured one, within our bar of 30 times, but its activation energy was 44% (0.21 eV) too high, which misses our bar of 25%. In amorphous InGaZnO₄, HSE06's diffusivity (a geometric mean of eight cells) was off from four measured ones by a factor of 12 (from the logarithms' root mean square), within the bar of 30, being about 12 times too low at 100 °C and 19 times too high at 400. Its activation energy was 54% (0.44 eV) over the slope through those four, which misses the bar of 25%, and the other methods' were 46 to 68% over. The search was widened after the first comparison, in which HSE06 had a factor of 14 and 61%. The four are from one study, by way of a later paper's figure, of films rich in H whose ratio we took to be 1:1:1, and don't lie on one line: deuterium's slope up to 200 °C is 0.89 eV, and H's from 300 °C is 1.29. In crystalline ZnO, where we set no bar as measured slopes disagree, HSE06's diffusivity at 300 °C was about 85 times two measured ones, which traps may lower. Models of films' anneals and transistors' drift that were built on like calculations have missed their tests against measurements.", "cell": {"atoms": "In7 Ga21 Zn42 O84", "side_Å": 12.53, "film's_density_g/cm³": 5.44}, "site": "cell 1, site 139, an O that was chosen at random, apart from its cell's others", "charges": [{"charge": "+1", "start": {"hydrogen_is": "a hydroxyl", "hydrogen": [{"nearest_O_Å": 1.013, "next_O_Å": 1.61, "between_those_O_Å": 2.62, "nearest_O's_metals": "Ga at 2.01 Å (4 O), Zn at 2.07 Å (4 O), In at 2.27 Å (5 O)", "Bader_charge_e": 0.62}]}, "search": "29 relaxations at neighbouring places, 53 NEBs and 55 saddles", "hops": [{"hop": "the proton moves to another O", "saddles_on_the_way": 2, "H_moves_Å": [1.6], "film's_change": {"furthest_move": "O by 0.53 Å", "move_over_0.5_Å": "1 O"}, "saddle": {"its_unstable_mode_moves_most": "H", "hydrogen": [{"nearest_O_Å": 1.195, "next_O_Å": 1.29, "between_those_O_Å": 2.48, "nearest_O's_metals": "Ga at 1.87 Å (4 O), In at 2.22 Å (5 O)", "Bader_charge_e": 0.61}], "atoms_within_3.5_Å_of_the_moving_H_xyz": "H 0.00 0.00 0.00; O -0.05 -0.67 0.99; O 0.21 0.78 -1.01; Ga 1.73 -0.32 1.45; O -2.19 0.06 -0.75; Ga -1.43 1.79 -0.64; In -0.96 -0.51 -2.41; Zn 1.56 2.20 -0.60; O -0.69 2.80 0.72; In -1.88 -0.53 2.24; O 2.57 1.28 0.84; O -0.34 -2.45 -2.19; Zn -0.79 -3.10 1.05; O 3.01 -1.48 0.85", "imaginary_wavenumber_cm⁻¹": 919}, "end": {"hydrogen_is": "a hydroxyl", "hydrogen": [{"nearest_O_Å": 0.986, "next_O_Å": 1.93, "between_those_O_Å": 2.91, "nearest_O's_metals": "Zn at 2.05 Å (4 O), Ga at 2.08 Å (5 O), In at 2.30 Å (5 O)", "Bader_charge_e": 0.59}]}, "end_over_the_start_eV": {"r²SCAN": 0.11, "HSE06": 0.13, "DD-PBE0": 0.14, "HISS": 0.18, "HSE06, relaxed": 0.13}, "barrier_eV": {"r²SCAN": 0.47, "HSE06": 0.52, "DD-PBE0": 0.54, "HISS": 0.64, "HSE06, relaxed": 0.52}, "barrier's_range_across_methods": {"eV": 0.17, "percent_of_their_mean": 31}, "repeats": [{"method": "r²SCAN in VASP 6.6.1, with its usual PAW potentials (In_d, Ga_d, Zn, O and H), at 600 eV and at the same k-point and structures. Where a filled level lies within 0.5 eV of the conduction edge, the lower of a singlet and a triplet is taken. A charged cell's PBEsol start warns of BRMIX, as it begins from neutral atoms.", "barrier_eV": 0.44}], "zero-point_change_eV": -0.13, "rates": {"100 °C": {"prefactor_THz": 930.0, "log10_of_the_rate_per_second": {"r²SCAN": 8.7, "HSE06": 8.0, "DD-PBE0": 7.6, "HISS": 6.4, "HSE06, relaxed": 8.0}, "range_in_decades": 2.3, "H's_rate_over_D's": 4.1}, "250 °C": {"prefactor_THz": 290.0, "log10_of_the_rate_per_second": {"r²SCAN": 10.0, "HSE06": 9.5, "DD-PBE0": 9.2, "HISS": 8.3, "HSE06, relaxed": 9.5}, "range_in_decades": 1.6, "H's_rate_over_D's": 2.6}, "400 °C": {"prefactor_THz": 160.0, "log10_of_the_rate_per_second": {"r²SCAN": 10.7, "HSE06": 10.3, "DD-PBE0": 10.1, "HISS": 9.5, "HSE06, relaxed": 10.3}, "range_in_decades": 1.3, "H's_rate_over_D's": 2.1}}}, {"hop": "the proton moves to another O", "saddles_on_the_way": 3, "H_moves_Å": [4.27], "film's_change": {"furthest_move": "O by 0.37 Å"}, "saddle": {"its_unstable_mode_moves_most": "H", "hydrogen": [{"nearest_O_Å": 1.22, "next_O_Å": 1.23, "between_those_O_Å": 2.41, "nearest_O's_metals": "Zn at 1.96 Å (4 O), Zn at 1.97 Å (4 O), Zn at 2.03 Å (4 O)", "Bader_charge_e": 0.6}], "atoms_within_3.5_Å_of_the_moving_H_xyz": "H 0.00 0.00 0.00; O -0.02 -1.14 0.42; O -0.39 1.04 -0.53; Zn -1.46 -1.03 -0.91; Ga 1.25 1.94 -0.54; Zn -0.29 -0.57 2.35; In -2.35 1.62 0.32; O 2.54 0.77 -1.11; O -1.63 0.90 2.21; Zn 0.70 -2.93 0.08; O -3.02 -0.47 0.13; O 1.36 2.47 1.26; Zn -0.36 2.38 2.32", "imaginary_wavenumber_cm⁻¹": 908}, "end": {"hydrogen_is": "a hydroxyl", "hydrogen": [{"nearest_O_Å": 0.974, "next_O_Å": 2.28, "between_those_O_Å": 3.23, "nearest_O's_metals": "Zn at 1.98 Å (4 O), Zn at 2.11 Å (4 O), Zn at 2.15 Å (4 O)", "Bader_charge_e": 0.59}]}, "end_over_the_start_eV": {"r²SCAN": 0.05, "HSE06": 0.06, "DD-PBE0": 0.06, "HISS": 0.09, "HSE06, relaxed": 0.06}, "barrier_eV": {"r²SCAN": 0.77, "HSE06": 0.82, "DD-PBE0": 0.83, "HISS": 0.89, "HSE06, relaxed": 0.81}, "barrier's_range_across_methods": {"eV": 0.12, "percent_of_their_mean": 15}, "zero-point_change_eV": -0.12, "other_saddles_that_slow_it": [{"over_r²SCAN's_highest_eV": {"r²SCAN": -0.08, "HSE06": -0.07, "DD-PBE0": -0.09, "HISS": -0.16}, "imaginary_wavenumber_cm⁻¹": 386, "zero-point_change_eV": 0.0, "prefactor_THz": {"100 °C": 8.7, "250 °C": 11.0, "400 °C": 12.0}}], "rates": {"100 °C": {"prefactor_THz": 630.0, "log10_of_the_rate_per_second": {"r²SCAN": 3.6, "HSE06": 2.8, "DD-PBE0": 2.9, "HISS": 2.6, "HSE06, relaxed": 2.8}, "range_in_decades": 1.0, "H's_rate_over_D's": 1.6}, "250 °C": {"prefactor_THz": 210.0, "log10_of_the_rate_per_second": {"r²SCAN": 6.3, "HSE06": 5.7, "DD-PBE0": 5.8, "HISS": 5.5, "HSE06, relaxed": 5.7}, "range_in_decades": 0.8, "H's_rate_over_D's": 1.5}, "400 °C": {"prefactor_THz": 120.0, "log10_of_the_rate_per_second": {"r²SCAN": 7.8, "HSE06": 7.4, "DD-PBE0": 7.4, "HISS": 7.2, "HSE06, relaxed": 7.4}, "range_in_decades": 0.6, "H's_rate_over_D's": 1.5}}, "notes": ["Its rates, and H's over D's (in r²SCAN), count the other saddle given too, while the barrier and the prefactor beside them are those of r²SCAN's highest alone. A height over it is from single points at both saddles, as the search left them, with spin tested only at a narrow gap. Relaxed HSE06 takes HSE06's."]}, {"hop": "the proton moves to another O", "saddles_on_the_way": 2, "H_moves_Å": [2.34], "film's_change": {"furthest_move": "O by 0.53 Å", "move_over_0.5_Å": "1 O", "bonds_broken": "1 Zn–O", "bonds_made": "1 Zn–O"}, "saddle": {"its_unstable_mode_moves_most": "H", "hydrogen": [{"nearest_O_Å": 1.21, "next_O_Å": 1.28, "between_those_O_Å": 2.49, "nearest_O's_metals": "Ga at 1.87 Å (4 O), Zn at 2.12 Å (4 O), In at 2.43 Å (5 O)", "Bader_charge_e": 0.62}], "atoms_within_3.5_Å_of_the_moving_H_xyz": "H 0.00 0.00 0.00; O -0.09 0.28 1.17; O 0.03 -0.34 -1.23; Zn -0.72 -1.70 1.59; Ga 1.54 0.99 1.75; In -1.01 1.28 -1.98; O -2.14 1.69 -0.17; Ga 1.17 -1.40 -2.28; O 2.95 -0.05 1.23; O 2.66 -1.56 -1.25; O -0.09 3.07 -1.31; O -1.69 -2.86 0.33; In -2.05 0.80 2.52", "imaginary_wavenumber_cm⁻¹": 998}, "end": {"hydrogen_is": "a hydroxyl", "hydrogen": [{"nearest_O_Å": 0.971, "next_O_Å": 2.33, "between_those_O_Å": 3.23, "nearest_O's_metals": "Ga at 1.94 Å (4 O), In at 2.12 Å (5 O)", "Bader_charge_e": 0.59}]}, "end_over_the_start_eV": {"r²SCAN": 0.29, "HSE06": 0.32, "DD-PBE0": 0.33, "HISS": 0.36, "HSE06, relaxed": 0.32}, "barrier_eV": {"r²SCAN": 0.82, "HSE06": 0.87, "DD-PBE0": 0.91, "HISS": 0.99, "HSE06, relaxed": 0.86}, "barrier's_range_across_methods": {"eV": 0.17, "percent_of_their_mean": 19}, "zero-point_change_eV": -0.14, "rates": {"100 °C": {"prefactor_THz": 20000.0, "log10_of_the_rate_per_second": {"r²SCAN": 5.2, "HSE06": 4.5, "DD-PBE0": 4.0, "HISS": 2.9, "HSE06, relaxed": 4.7}, "range_in_decades": 2.3, "H's_rate_over_D's": 4.8}, "250 °C": {"prefactor_THz": 5400.0, "log10_of_the_rate_per_second": {"r²SCAN": 7.8, "HSE06": 7.3, "DD-PBE0": 7.0, "HISS": 6.2, "HSE06, relaxed": 7.4}, "range_in_decades": 1.6, "H's_rate_over_D's": 2.9}, "400 °C": {"prefactor_THz": 2900.0, "log10_of_the_rate_per_second": {"r²SCAN": 9.3, "HSE06": 8.9, "DD-PBE0": 8.6, "HISS": 8.0, "HSE06, relaxed": 9.0}, "range_in_decades": 1.3, "H's_rate_over_D's": 2.2}}, "notes": ["Its prefactor is unusually large, as the modes are much softer at the saddle. The harmonic rate may be too high, or another of its saddles may limit it."]}], "notes": ["It also shifts to and from a neighbouring place, over less than 0.2 eV and with too low a barrier back to count as a hop."]}, {"charge": "−1", "start": {"hydrogen_is": "H on metal", "hydrogen": [{"nearest_O_Å": 2.532, "its_metals": "Ga at 1.57 Å (3 O), In at 2.44 Å (5 O)", "Bader_charge_e": -0.43}]}, "search": "22 relaxations at neighbouring places, 14 NEBs and 20 saddles", "ionising": "It can give electrons to the conduction band, as it becomes a hydroxyl. In r²SCAN the lowest such way found has its top 1.98 eV over the start. That is only an upper bound, and has no rate, since the band lies well over its true edge at this k-point.", "hops": [{"hop": "from H on metal to a hydroxyl", "saddles_on_the_way": 1, "H_moves_Å": [1.29], "film's_change": {"furthest_move": "O by 0.54 Å", "move_over_0.5_Å": "1 O", "bonds_broken": "1 Zn–O"}, "saddle": {"its_unstable_mode_moves_most": "H", "hydrogen": [{"nearest_O_Å": 1.29, "next_O_Å": 2.77, "between_those_O_Å": 3.17, "nearest_O's_metals": "Ga at 1.92 Å (4 O), Zn at 2.04 Å (4 O), In at 2.27 Å (5 O)", "Bader_charge_e": 0.15}], "atoms_within_3.5_Å_of_the_moving_H_xyz": "H 0.00 0.00 0.00; O -0.83 0.97 -0.19; Ga 1.37 -1.25 0.25; Zn 0.48 2.22 0.75; In -2.10 -0.67 -1.12; O 1.23 1.13 2.22; Ga 0.38 -0.53 2.85; O 1.58 2.40 -0.85; Ga -2.44 1.66 0.61; O 3.02 -0.14 -0.07; O -1.50 -2.61 -0.87; O 1.70 -1.61 2.12; O -1.37 -1.08 2.64; Ga 2.62 1.07 -1.50; O -3.22 -0.03 0.54; O 1.46 -3.06 -0.29; O -1.63 -0.05 -3.07", "imaginary_wavenumber_cm⁻¹": 1279}, "end": {"hydrogen_is": "a hydroxyl", "hydrogen": [{"nearest_O_Å": 1.0, "next_O_Å": 2.76, "between_those_O_Å": 3.22, "nearest_O's_metals": "Ga at 1.95 Å (4 O), Zn at 2.09 Å (4 O), In at 2.43 Å (5 O)", "Bader_charge_e": 0.5}], "trapped_electrons": {"of_the_highest_filled_level": "Ga with 3 O has 28% (and gains 0.93 e)"}}, "end_over_the_start_eV": {"r²SCAN": 0.76, "HSE06": 0.78, "DD-PBE0": 0.84, "HISS": 1.02, "HSE06, relaxed": 0.77}, "barrier_eV": {"r²SCAN": 1.02, "HSE06": 1.07, "DD-PBE0": 1.12, "HISS": 1.27, "HSE06, relaxed": 1.07}, "barrier's_range_across_methods": {"eV": 0.25, "percent_of_their_mean": 22}, "repeats": [{"method": "r²SCAN in VASP 6.6.1, with its usual PAW potentials (In_d, Ga_d, Zn, O and H), at 600 eV and at the same k-point and structures. Where a filled level lies within 0.5 eV of the conduction edge, the lower of a singlet and a triplet is taken. A charged cell's PBEsol start warns of BRMIX, as it begins from neutral atoms.", "barrier_eV": 0.99}], "zero-point_change_eV": -0.08, "rates": {"100 °C": {"prefactor_THz": 140.0, "log10_of_the_rate_per_second": {"r²SCAN": 0.4, "HSE06": -0.3, "DD-PBE0": -1.0, "HISS": -3.0, "HSE06, relaxed": -0.3}, "range_in_decades": 3.3, "H's_rate_over_D's": 3.6}, "250 °C": {"prefactor_THz": 47.0, "log10_of_the_rate_per_second": {"r²SCAN": 3.8, "HSE06": 3.4, "DD-PBE0": 2.9, "HISS": 1.5, "HSE06, relaxed": 3.4}, "range_in_decades": 2.4, "H's_rate_over_D's": 2.3}, "400 °C": {"prefactor_THz": 29.0, "log10_of_the_rate_per_second": {"r²SCAN": 5.8, "HSE06": 5.5, "DD-PBE0": 5.1, "HISS": 4.0, "HSE06, relaxed": 5.5}, "range_in_decades": 1.8, "H's_rate_over_D's": 1.9}}, "notes": ["At the end, in r²SCAN, the highest filled level lies over the conduction edge or within 0.3 eV of it, so in a larger cell the band may take its electrons."]}, {"hop": "H moves among the metals", "saddles_on_the_way": 1, "H_moves_Å": [2.59], "film's_change": {"furthest_move": "O by 1.38 Å", "move_over_0.5_Å": "3 O, 2 Ga and 1 Zn", "bonds_broken": "1 Ga–O and 2 Zn–O", "bonds_made": "3 Ga–O"}, "saddle": {"its_unstable_mode_moves_most": "O", "hydrogen": [{"nearest_O_Å": 2.494, "its_metals": "Zn at 1.75 Å (4 O), In at 2.03 Å (5 O)", "Bader_charge_e": -0.46}], "moving_O's_metals": "Ga at 1.77 Å (4 O), In at 2.13 Å (5 O), Zn at 2.43 Å (4 O)", "atoms_within_3.5_Å_of_the_moving_O_xyz": "O 0.00 0.00 0.00; Ga 0.77 1.50 -0.54; In 0.43 -0.72 1.96; Zn 1.64 -1.64 -0.70; H 2.12 -1.04 0.87; Ga -2.73 -0.40 0.10; O -1.95 -1.43 1.41; O -0.04 -2.83 -0.80; O -2.42 -0.72 -1.65; O 1.29 1.37 -2.42; O -0.24 3.02 -0.87; O 2.53 1.93 -0.15; Zn -1.10 -1.99 -2.24; O 1.33 1.10 2.75; O -2.92 1.42 0.47; Zn -1.59 -3.06 0.45", "imaginary_wavenumber_cm⁻¹": 148}, "end": {"hydrogen_is": "H on metal", "hydrogen": [{"nearest_O_Å": 2.47, "its_metals": "Zn at 1.62 Å (3 O), In at 2.10 Å (5 O)", "Bader_charge_e": -0.42}]}, "end_over_the_start_eV": {"r²SCAN": 0.52, "HSE06": 0.51, "DD-PBE0": 0.48, "HISS": 0.43}, "barrier_eV": {"r²SCAN": 1.37, "HSE06": 1.39, "DD-PBE0": 1.39, "HISS": 1.46, "HSE06, relaxed": 1.39}, "barrier's_range_across_methods": {"eV": 0.1, "percent_of_their_mean": 7}, "zero-point_change_eV": -0.03, "rates": {"100 °C": {"prefactor_THz": 73.0, "log10_of_the_rate_per_second": {"r²SCAN": -4.6, "HSE06": -4.8, "DD-PBE0": -4.9, "HISS": -5.9, "HSE06, relaxed": -4.9}, "range_in_decades": 1.3, "H's_rate_over_D's": 1.3}, "250 °C": {"prefactor_THz": 62.0, "log10_of_the_rate_per_second": {"r²SCAN": 0.6, "HSE06": 0.5, "DD-PBE0": 0.4, "HISS": -0.3, "HSE06, relaxed": 0.4}, "range_in_decades": 0.9, "H's_rate_over_D's": 1.2}, "400 °C": {"prefactor_THz": 57.0, "log10_of_the_rate_per_second": {"r²SCAN": 3.5, "HSE06": 3.4, "DD-PBE0": 3.3, "HISS": 2.8, "HSE06, relaxed": 3.4}, "range_in_decades": 0.7, "H's_rate_over_D's": 1.1}}, "notes": ["At the end, relaxing in HSE06 led to another structure, with a move of 0.6 Å, so that has no value."]}]}], "note_on_the_runs": "A run of rough relaxations has up to four, with the time of all and the steps of the longest.", "run_times": ["rough r²SCAN relaxations of a search, in our DFT code, 14 runs (155 atoms): 69 to 460 s each on 8 vCPUs (AMD EPYC, Intel Xeon).", "rough r²SCAN bands, with their saddles and descents, in our DFT code, 67 runs (155 atoms): 81 to 1,932 s each on 8 vCPUs (AMD EPYC, Intel Xeon).", "r²SCAN saddle search and single point, in our DFT code, 6 runs (155 atoms): 159 to 231 s each on 8 vCPUs (AMD EPYC).", "single points in HSE06, DD-PBE0, HISS, with the search for lower states, in our DFT code, 9 runs (155 atoms): 543 to 2,552 s each on 16 vCPUs (AMD EPYC, Intel Xeon).", "HSE06 saddle search and single point, in our DFT code, 5 runs (155 atoms): 451 to 899 s each on 16 vCPUs (AMD EPYC, Intel Xeon).", "r²SCAN relaxation and single point, in our DFT code, 5 runs (155 atoms): 128 to 191 s each on 8 vCPUs (AMD EPYC).", "HSE06 relaxation and single point, in our DFT code (155 atoms): 22 s on one H100.", "the whole cell's rough r²SCAN force constants, by finite differences, in our DFT code, 2 runs (155 atoms): 163 to 192 s each on one H100.", "the whole cell's rough r²SCAN force constants, by finite differences, in our DFT code, 6 runs (155 atoms): 8,541 to 20,867 s each on 4 vCPUs (AMD EPYC, Intel Xeon).", "HSE06 relaxation and single point, in our DFT code, 4 runs (155 atoms): 318 to 900 s each on 16 vCPUs (AMD EPYC, Intel Xeon).", "single points in HSE06, DD-PBE0, HISS, with the search for lower states, in our DFT code (155 atoms): 40 s on one H100.", "single points in r²SCAN, HSE06, DD-PBE0, HISS, with the search for lower states, in our DFT code, 2 runs (155 atoms): 39 to 42 s each on one H100."]}